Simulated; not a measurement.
{"formula": "Ba5PdAg", "space_group": "P2_1/m", "property": "relaxed structure and formation energy", "method": {"name": "r²SCAN", "program": "dft", "known_error": "On alloys and other crystals with few anions or none in our tests, it missed measured formation enthalpies by 0.05 eV per atom and volumes by 1.5% on average. Its competing phases and elements may have used any of our builds. Put on one zero, their energies agreed within 0.13 meV per atom in nine of ten, but about one magnetic run in fifty ended in another state."}, "notes": ["The hull is built from a list of measured and predicted phases of these elements, in the same method. Most of those were relaxed by a learned potential and then loosely by DFT, which in a few left the potential's cell as it was.", "In our tests the cohesive energies of 22 transition metals missed by 0.4 eV per atom on average, and a compound carries its elements' errors in proportion.", "The states at the Fermi level are averaged over about 0.1 eV.", "A label such as Ba1 counts that element's sites, in the structure's order.", "The formation energy is relative to bcc Ba, fcc Pd (ferromagnetic in r²SCAN, unlike the real metal; the moments lower that metal by about 10 meV per Pd atom) and fcc Ag.", "Our list of phases has no other structure of this formula, so none was compared.", "r²SCAN can give a metal moments that are too large, or that the real one lacks, and can choose the wrong order."], "caution": "Some of these results are doubtful; see the notes after them.", "structure": {"cell": {"a": 10.503, "b": 4.772, "c": 13.532, "beta": 89.43}, "sites": [["Ba", "2e", 0.0213, 0.25, 0.1463], ["Ba", "2e", 0.3241, 0.25, 0.7789], ["Ba", "2e", 0.3516, 0.25, 0.3535], ["Ba", "2e", 0.6543, 0.25, 0.9437], ["Ba", "2e", 0.875, 0.25, 0.4332], ["Pd", "2e", 0.5034, 0.25, 0.1514], ["Ag", "2e", 0.9175, 0.25, 0.681]], "relaxed_in": "r²SCAN", "before_relaxation": {"source": "a calculated one from the Alexandria database", "space_group": "P2_1/m", "cell": {"a": 9.358, "b": 4.804, "c": 14.804, "beta": 92.64}, "sites": [["Ba", "2e", 0.06, 0.25, 0.1617], ["Ba", "2e", 0.3469, 0.25, 0.779], ["Ba", "2e", 0.3604, 0.25, 0.369], ["Ba", "2e", 0.6718, 0.25, 0.9797], ["Ba", "2e", 0.8573, 0.25, 0.4276], ["Pd", "2e", 0.4439, 0.25, 0.1489], ["Ag", "2e", 0.9309, 0.25, 0.6647]]}}, "values": {"formation_energy_eV_per_atom": -0.244, "energy_above_hull_meV_per_atom": 36, "cohesive_energy_eV_per_atom": 2.69, "band_gap_eV": 0.0, "states_at_fermi_level_per_eV_per_atom": 0.61, "unenhanced_sommerfeld_coefficient_mJ_per_K2_per_mol_of_atoms": 1.45, "density_g_per_cm3": 4.41, "volume_Å3_per_atom": 48.45, "magnetic_order": "antiferromagnetic", "kind_of_order_is_decided_in_this_method": true, "net_moment_μB_per_formula_unit": 0.0, "dimensions_of_bonding": 3, "is_polar": false, "nearest_neighbours_Å": {"Ba–Pd": 3.15, "Ba–Ag": 3.39}, "neighbours": {"Ba1": "2 Ag at 3.41 Å (89° apart) and 6 Ba at 4.16 to 4.48 Å", "Ba2": "2 Pd at 3.15 Å (99° apart) and 3 Ba (1 at 4.14 and 2 at 4.29 Å)", "Ba3": "1 Pd at 3.15 Å and 2 Ag at 3.73 Å", "Ba4": "3 Pd (2 at 3.18 and 1 at 3.21 Å) and 5 Ba (1 at 4.14, 2 at 4.29 and 2 at 4.32 Å)", "Ba5": "3 Ag (1 at 3.39 and 2 at 3.57 Å) and 5 Ba (2 at 3.99, 1 at 4.16 and 2 at 4.29 Å)", "Pd": "6 Ba (3 at 3.15, 2 at 3.18 and 1 at 3.21 Å) [octahedron, angles 82 to 99°]", "Ag": "7 Ba at 3.39 to 3.73 Å"}, "lowest_mixture_of_other_formulas": [{"formula": "Ba4Pd", "space_group": "P2/m", "share_of_atoms": 0.714, "formation_energy_eV_per_atom": -0.285, "structure_is_from": "OQMD"}, {"formula": "BaAg", "space_group": "Pnma", "share_of_atoms": 0.286, "formation_energy_eV_per_atom": -0.267, "structure_is_from": "the Materials Project"}], "energy_above_that_mixture_meV_per_atom": 36}, "notes_on_the_results": {"notes": ["DFT reaches this structure both by itself and after a learned potential has taken the relaxation's first steps. No distortion of lower symmetry was looked for, except any that an order of spins or orbitals brings, so the crystal may be unstable against one.", "The crystal's relaxation moved far from the starting structure."]}, "run_times": {"relaxation_and_ground_state": ["The learned potential PET-MAD, first guess at the structure, which DFT may not use (14 atoms): 19 s on 4 vCPUs (AMD EPYC).", "r²SCAN single point, 3 runs (14 atoms): from 23 s (48 k-points, light settings) to 84 s (16 k-points, spin-polarised) on 4 vCPUs, summing to 2.8 min.", "r²SCAN single point, 9 runs (spin-polarised, light settings): from 24 s (14 atoms, 48 k-points) to 3.6 min (28 atoms, 28 k-points) on 16 vCPUs (AMD EPYC), summing to 12 min.", "r²SCAN relaxation, 14 runs: from 21 s (14 atoms, 144 k-points, 2 steps) to 9.8 min (14 atoms, 72 k-points, spin-polarised, 11 steps) on 16 vCPUs, summing to 43 min.", "r²SCAN single point with band energies (28 atoms, 72 k-points, bands at 82 k-points, spin-polarised): 3.6 min on 16 vCPUs (Intel Xeon).", "Together these used 16 vCPU-hours."]}}